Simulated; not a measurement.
{"formula": "NH4BeF3", "space_group": "P2_1/c", "property": "refractive index and optical absorption", "method": {"name": "r²SCAN+rVV10 by independent particles, moved to HSE06's gap, without excitons, local fields, phonons or spin–orbit coupling", "program": "dft", "known_error": "In our tests on 54 crystals with direct gaps over 1.2 eV, it missed the refractive index measured below the gap by 3% on average, while Abbe numbers were about a quarter too high, and absorption near the edge was often only half the measured."}, "notes": ["Local fields would lower the index and the absorption most for light polarised perpendicular to its chains.", "The onsets rest on HSE06's gap, which is too narrow in such halides, and leave out excitons, which lower a real edge and so take back part of that error. In our tests on five, that gap lay from 1.5 eV under the measured edge of absorption to 0.3 above it.", "The remaining notes are on the crystal's structure and ground state.", "The gap in r²SCAN+rVV10 is typically 20 to 30% too narrow, by our tests."], "values": {"refractive_index_at_long_wavelengths": 1.36, "electronic_permittivity": 1.84, "refractive_index_at_589_nm": 1.36, "refractive_index_at_589_nm_by_polarisation": {"at 29° from c": 1.36, "along b": 1.36, "at 54° from a": 1.37}, "birefringence_at_long_wavelengths": 0.01, "birefringence_at_589_nm": 0.01, "abbe_number": 120, "onset_of_direct_absorption_at_1_per_μm_eV": 9.4, "onset_above_band_gap_eV": 0.22, "onset_of_direct_absorption_at_10_per_μm_eV": 10.15, "direct_absorption_at_589_nm_per_μm": 0, "efficiency_of_an_ideal_solar_cell_0.5_μm_thick_by_direct_absorption_percent": 0.0}, "measured": ["Measured on NH4BeF3 (phase not stated): refractive index 1.34 (at 589 nm)."], "structure": {"cell": {"a": 5.699, "b": 4.561, "c": 13.392, "beta": 114.58}, "sites": [["N", "4e", 0.1692, 0.2243, 0.3993], ["H", "4e", 0.0571, 0.0397, 0.3885], ["H", "4e", 0.0606, 0.0874, 0.8867], ["H", "4e", 0.2574, 0.2183, 0.347], ["H", "4e", 0.3141, 0.2279, 0.4782], ["Be", "4e", 0.4162, 0.1569, 0.1787], ["F", "4e", 0.1277, 0.2213, 0.1298], ["F", "4e", 0.4507, 0.738, 0.3934], ["F", "4e", 0.4539, 0.6848, 0.7056]], "relaxed_in": "r²SCAN+rVV10", "starting_structure": "a measured one from the Crystallography Open Database"}, "ground_state": {"method": "r²SCAN+rVV10", "program": "dft", "energy_above_hull_meV_per_atom": 0, "magnetic_order": "none"}, "notes_on_the_results": {"notes": ["Every transition is moved up by 1.57 eV, which makes the least direct gap 9.22 eV, as in HSE06. The band gap in HSE06 is 9.19 eV, and without phonons nothing is absorbed between the two.", "The transition across r²SCAN+rVV10's least direct gap, at Γ, is weak: its Kane energy 2|p|²/m is 0.50 eV, as a mean over polarisations. That is summed over the 2 transitions within about 0.03 eV of the lowest. The first transition at that point whose mean Kane energy is 1 eV or more lies 0.40 eV higher.", "Some polarisation reaches 1 per μm at 9.26 eV, and at 9.76 eV all of them do, a spread of 0.50 eV. The first polarisation lies perpendicular to the bc plane and the last at 10° from c, 80° apart.", "The remaining notes are on the crystal's structure and ground state.", "Its volume ends 7% smaller than in the measured structure from which it began. The calculation leaves out thermal and zero-point expansion.", "The crystal's relaxation began in space group Pc with 36 atoms in the primitive cell, and ended within 0.03 Å of the higher symmetry of space group P2_1/c."]}, "run_times": {"this_property": ["HSE06 single point with band energies (36 atoms, 18 k-points, bands at 7 k-points): 30 s on 16 vCPUs (AMD EPYC).", "r²SCAN+rVV10 single point with independent-particle optics, 2 runs (36 atoms, 60 k-points): 18 s (1 k-point for the optics, 69 empty bands) and 2.2 min (96 empty bands) on 16 vCPUs (AMD EPYC).", "Together these used 48 vCPU-minutes."]}}